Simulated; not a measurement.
{"formula": "CuTi8N4", "space_group": "C2/m", "property": "relaxed structure and formation energy", "method": {"name": "r²SCAN", "program": "dft", "known_error": "On compounds other than oxides and halides in our tests, it missed measured formation enthalpies by 0.06 eV per atom and volumes by 1.6% on average. Its competing phases and elements may have used any of our builds. Put on one zero, their energies agreed within 0.13 meV per atom in nine of ten, but about one magnetic run in fifty ended in another state."}, "notes": ["A learned potential took the relaxation's first steps, and DFT finished it. No distortion of lower symmetry was looked for, except any that an order of spins or orbitals brings, so the crystal may be unstable against one.", "The hull is built from a list of measured and predicted phases of these elements, in the same method. Most of those were relaxed by a learned potential and then loosely by DFT, which in a few left the potential's cell as it was.", "In our tests the cohesive energies of 22 transition metals missed by 0.4 eV per atom on average, and a compound carries its elements' errors in proportion.", "The states at the Fermi level are averaged over about 0.1 eV.", "A label such as Ti1 counts that element's sites, in the structure's order.", "The crystal's structure is within 0.1 Å of space group I4/m.", "The formation energy is relative to fcc Cu, ω-Ti (lower in r²SCAN than its usual form) and N₂ molecules.", "Our list of phases has no other structure of this formula, so none was compared."], "structure": {"cell": {"a": 14.577, "b": 3.017, "c": 10.293, "beta": 134.79}, "sites": [["Cu", "2a", 0, 0, 0], ["Ti", "4i", 0.0422, 0, 0.7021], ["Ti", "4i", 0.3168, 0, 0.9605], ["Ti", "4i", 0.3549, 0, 0.673], ["Ti", "4i", 0.3428, 0, 0.385], ["N", "4i", 0.1536, 0, 0.4717], ["N", "4i", 0.3188, 0, 0.1646]], "relaxed_in": "r²SCAN", "before_relaxation": {"source": "a calculated one from the Alexandria database", "space_group": "C2/m", "cell": {"a": 14.542, "b": 3.03, "c": 10.141, "beta": 133.04}, "sites": [["Cu", "2a", 0, 0, 0], ["Ti", "4i", 0.0417, 0, 0.714], ["Ti", "4i", 0.3103, 0, 0.9495], ["Ti", "4i", 0.3478, 0, 0.6701], ["Ti", "4i", 0.3532, 0, 0.3952], ["N", "4i", 0.1511, 0, 0.4675], ["N", "4i", 0.3229, 0, 0.1663]]}}, "values": {"formation_energy_eV_per_atom": -1.283, "energy_above_hull_meV_per_atom": 64, "cohesive_energy_eV_per_atom": 5.94, "band_gap_eV": 0.0, "states_at_fermi_level_per_eV_per_atom": 0.55, "unenhanced_sommerfeld_coefficient_mJ_per_K2_per_mol_of_atoms": 1.29, "density_g_per_cm3": 5.19, "volume_Å3_per_atom": 12.36, "magnetic_order": "none", "dimensions_of_bonding": 3, "is_polar": false, "nearest_neighbours_Å": {"Ti–N": 2.04, "Cu–Ti": 2.84}, "neighbours": {"Cu": "8 Ti at 2.84 Å and 2 Cu at 3.02 Å", "Ti1": "3 N (1 at 2.04 and 2 at 2.09 Å) and 12 Ti (11 at 2.83 to 3.02 and 1 at 3.41 Å)", "Ti2 and Ti3": "3 N at 2.06 to 2.08 Å, 2 Cu at 2.84 Å and 11 Ti at 2.84 to 3.42 Å", "Ti4": "3 N (1 at 2.04 and 2 at 2.08 Å) and 12 Ti at 2.83 to 3.36 Å", "N1 and N2": "6 Ti at 2.04 to 2.09 Å [NTi₆ octahedron, angles 87 to 94°]"}, "lowest_mixture_of_other_formulas": [{"formula": "Ti4CuN2", "space_group": "Cmcm", "share_of_atoms": 0.538, "formation_energy_eV_per_atom": -1.253, "structure_is_from": "Alexandria"}, {"formula": "Ti2N", "space_group": "P4_2/mnm", "share_of_atoms": 0.462, "formation_energy_eV_per_atom": -1.458, "structure_is_from": "the Materials Project"}], "energy_above_that_mixture_meV_per_atom": 64}, "notes_on_the_results": {"notes": ["Through their 3 N, Ti1 and Ti4 each share an edge with 1 Ti, and corners with 13 Ti (Ti–N–Ti 87 to 178°). Through their 3 N, Ti2 and Ti3 each share edges with 3 Ti, and corners with 9 Ti (Ti–N–Ti 89 to 178°). That count leaves out Cu.", "No lower state came from starting with parallel or opposed spins."]}, "run_times": {"relaxation_and_ground_state": ["The learned potential PET-MAD, first guess at the structure, which DFT may not use (13 atoms): 10 s on 4 vCPUs (AMD EPYC).", "r²SCAN single point, 2 runs (13 atoms): 14 s (192 k-points, light settings) and 19 s (81 k-points, spin-polarised) on 4 vCPUs (AMD EPYC).", "r²SCAN single point, 11 runs (13 atoms, 192 k-points, spin-polarised, light settings): 8 to 14 s each on 16 vCPUs (AMD EPYC), summing to 2.0 min.", "r²SCAN relaxation, 3 runs (13 atoms): from 15 s (240 k-points, 5 steps) to 20 s (625 k-points, 3 steps) on 16 vCPUs (AMD EPYC), summing to 52 s.", "r²SCAN single point with band energies (13 atoms, 324 k-points, bands at 414 k-points): 20 s on 16 vCPUs (AMD EPYC).", "Together these used 55 vCPU-minutes."]}}